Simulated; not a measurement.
{"formula": "Sn2TeSe2", "space_group": "R-3m", "property": "band gap", "method": {"name": "HSE06, without phonons or spin–orbit coupling, but for the values that name the coupling", "program": "dft", "known_error": "In our tests HSE06 closed several narrow gaps, of up to 0.3 eV, and an optical one of 0.75 eV. A zero can also be false where the real crystal has a lower symmetry."}, "notes": ["The calculation keeps the crystal's symmetry, so it could miss a gap that needs orbitals or charges to order, or atoms to pair."], "values": {"band_gap_eV": 0.0, "band_gap_with_spin_orbit_eV": 0.0}, "structure": {"cell": {"a": 4.073, "c": 28.935}, "sites": [["Sn", "6c", 0, 0, 0.4025], ["Te", "3a", 0, 0, 0], ["Se", "6c", 0, 0, 0.2135]], "relaxed_in": "r²SCAN+rVV10", "starting_structure": "a calculated one from the Alexandria database"}, "ground_state": {"method": "r²SCAN+rVV10", "program": "dft", "energy_above_hull_meV_per_atom": 53, "band_gap_eV": 0.0, "band_gap_with_spin_orbit_eV": 0.0, "magnetic_order": "none"}, "notes_on_the_results": {"notes": ["When HSE06 is made self-consistent with spin–orbit coupling, there is still no gap."]}, "run_times": {"this_property": ["HSE06 single point with band energies (5 atoms, 121 k-points, bands at 11 k-points): 18 s on 16 vCPUs (AMD EPYC).", "r²SCAN+SOC single point with band energies (5 atoms, 242 k-points, with a search for the band edges over many further k-points): 7 s on 16 vCPUs (AMD EPYC).", "HSE06+SOC single point with band energies (5 atoms, 121 k-points, bands at 5 k-points): 2.1 min on 16 vCPUs (AMD EPYC).", "r²SCAN single point, 2 runs (5 atoms): 4 s (100 k-points) and 10 s (722 k-points) on 4 vCPUs (AMD EPYC).", "r²SCAN single point with band energies (5 atoms, 392 k-points, bands at 208 k-points): 18 s on 4 vCPUs (AMD EPYC).", "Together these used 42 vCPU-minutes."]}}